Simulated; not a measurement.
{"formula": "W2MoTe6", "space_group": "P3m1", "property": "dielectric response", "method": {"name": "r²SCAN perturbation theory for the field, and r²SCAN+rVV10 finite displacements for the vibrations, at 0 K", "program": "dft", "known_error": "In our tests against measurements, in r²SCAN, electronic permittivities over 5, in transition metals' compounds, were typically 16% too high (12 crystals), and static ones under 20 in those compounds were 13% off (10, mostly measured at room temperature)."}, "notes": ["In our tests on crystals that have gaps under 1.5 eV and no Pb or Bi, the electronic permittivity was up to 40% off.", "The indices and the reflectance, at normal incidence, hold well below the gap and above the vibrations, and the polarisability is by Clausius and Mossotti's relation. A single permittivity is a mean over directions, and the single index and the reflectance follow from the mean electronic permittivity. The principal indices are listed lowest first, and the birefringence is their spread.", "Tensors have x along a and y in the plane of a and b, and a Born tensor is that of the atom at its site's listed position, with a row for each direction of the field. An element's sites are numbered in the structure's order.", "The listed frequencies are harmonic, at Γ and transverse, with each degenerate set given once. Stability away from Γ wasn't calculated.", "The values leave out spin–orbit coupling.", "The remaining notes are on the crystal's structure and ground state.", "Without spin–orbit coupling, a narrow gap in r²SCAN+rVV10 of a compound of Sb, Te, Hg or Tl can be too wide as well as too narrow.", "With spin–orbit coupling a gap in r²SCAN+rVV10 is usually too narrow, so it needn't be nearer the real one than the gap without."], "caution": "Some of these results are doubtful; see the notes after them.", "values": {"static_permittivity": 14.6, "electronic_permittivity": 13.8, "ionic_permittivity": 0.78, "refractive_index": 3.72, "principal_refractive_indices": [2.607, 4.165, 4.165], "birefringence": 1.558, "reflectance_below_the_gap": 0.332, "electronic_polarisability_Å3_per_formula_unit": 46.3, "static_permittivity_tensor": [[18.5, 0, 0], [0, 18.5, 0], [0, 0, 6.9]], "electronic_permittivity_tensor": [[17.3, 0, 0], [0, 17.3, 0], [0, 0, 6.8]], "born_charges_e": [{"site": "W1", "mean": -1.99, "tensor": [[-2.51, 0, 0], [0, -2.51, 0], [0, 0, -0.96]]}, {"site": "W2", "mean": -2.01, "tensor": [[-2.53, 0, 0], [0, -2.53, 0], [0, 0, -0.98]]}, {"site": "Mo", "mean": -2.43, "tensor": [[-3.12, 0, 0], [0, -3.12, 0], [0, 0, -1.05]]}, {"site": "Te1", "mean": 1.01, "tensor": [[1.26, 0, 0], [0, 1.26, 0], [0, 0, 0.49]]}, {"site": "Te2", "mean": 1.0, "tensor": [[1.27, 0, 0], [0, 1.27, 0], [0, 0, 0.47]]}, {"site": "Te3", "mean": 1.0, "tensor": [[1.26, 0, 0], [0, 1.26, 0], [0, 0, 0.47]]}, {"site": "Te4", "mean": 1.22, "tensor": [[1.56, 0, 0], [0, 1.56, 0], [0, 0, 0.55]]}, {"site": "Te5", "mean": 1.21, "tensor": [[1.56, 0, 0], [0, 1.56, 0], [0, 0, 0.53]]}, {"site": "Te6", "mean": 0.99, "tensor": [[1.25, 0, 0], [0, 1.25, 0], [0, 0, 0.47]]}], "infrared_active_frequencies_cm-1": [19, 26, 29, 119, 123, 124, 176, 181, 183, 199, 200, 238, 245, 247, 293], "permittivity_that_each_adds": [0.0, 0.0, 0.0, 0.0, 0.0, 0.0, 0.0, 0.0, 0.0, 0.16, 0.25, 0.34, 0.02, 0.0, 0.01], "other_optical_frequencies_cm-1": [7], "highest_polar_longitudinal_frequency_cm-1": 293}, "structure": {"cell": {"a": 3.538, "c": 22.046}, "sites": [["W", "1a", 0, 0, 0], ["W", "1b", "1/3", "2/3", 0.3224], ["Mo", "1a", 0, 0, 0.6445], ["Te", "1a", 0, 0, 0.2408], ["Te", "1a", 0, 0, 0.404], ["Te", "1b", "1/3", "2/3", 0.0816], ["Te", "1b", "1/3", "2/3", 0.563], ["Te", "1b", "1/3", "2/3", 0.7259], ["Te", "1b", "1/3", "2/3", 0.9184]], "relaxed_in": "r²SCAN+rVV10", "starting_structure": "a calculated one from the Alexandria database"}, "ground_state": {"method": "r²SCAN+rVV10", "program": "dft", "energy_above_hull_meV_per_atom": 32, "magnetic_order": "none"}, "notes_on_the_results": {"notes": ["The least direct gap is only 0.96 eV in r²SCAN+rVV10, whose gaps are usually too narrow, so the electronic permittivity and the figures that grow with it may be too large. In our tests r²SCAN's ε∞ was 7% above measurement in GaAs, but 29% in Cu₂O, whose band edge has d states.", "Of the 0.78 that the ions add to the mean permittivity, 0.34 comes from the vibration at 238 cm⁻¹ (kinetic energy 73% Mo and 27% Te), 0.25 from that at 200 cm⁻¹ (58% W and 42% Te) and 0.16 from that at 199 cm⁻¹ (58% W and 42% Te). The polar vibrations' mean frequency, weighted by what each adds and taken over inverse squares, is 216 cm⁻¹.", "The lowest optical vibration's kinetic energy is 66% Te, 20% W and 14% Mo, and the highest one's 73% Mo and 27% Te.", "The lowest frequency is too near zero to tell whether the crystal would distort, since for such a vibration a real one under 20 cm⁻¹ can't be told from an imaginary one.", "In this method a strain lowers the structure's energy, so it is mechanically unstable, and these values are for it undistorted."]}, "run_times": {"this_property": ["r²SCAN+rVV10 finite-difference Γ-point phonons with their ground state (9 atoms, 144 k-points): 2.0 min on 16 vCPUs (Intel Xeon).", "r²SCAN DFPT permittivity and Born charges with their ground state (9 atoms, 144 k-points, further k-points of its own for the field's response): 48 s on 16 vCPUs (Intel Xeon).", "Together these used 45 vCPU-minutes."]}}